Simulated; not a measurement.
{"formula": "KAuNpS3", "space_group": "Cmcm", "property": "electric field gradients and quadrupole couplings", "method": {"name": "r²SCAN+rVV10", "program": "dft", "known_error": "These runs use the DFT code's usual PAW data, as the ground state did."}, "notes": ["The gradients are for atoms at rest. Vzz is the tensor's principal value of largest size. A coupling is the size of eQVzz/h, for the isotope's tabulated quadrupole moment Q (Stone, IAEA, INDC(NDS)-0833, 2021). A site's number counts its element's sites in the structure's order.", "Spin–orbit coupling is left out, which can move the gradients at and beside Au and Np. In our tests it moved some heavy elements' by next to nothing, and Bi's in Bi₂Se₃ by over half.", "The gradients are those of the magnetic state, whose order, uneven filling of the orbitals or slight distortion can give a site a gradient or an asymmetry that the structure's symmetry forbids. Where it makes a site's atoms differ, the largest is given. An NQR line leaves out the hyperfine field of that order, which would split it.", "The remaining notes are on the crystal's structure and ground state.", "A partly filled 5f shell has several states in r²SCAN, and a calculation can end in one that is up to 0.1 eV per atom above the lowest, with another gap and another ranking of the magnetic orders.", "The ground state's moments on neptunium are the spins alone, without the orbital moments that spin–orbit coupling brings. The real moments on neptunium, and their order, may be quite different, or they may vanish.", "r²SCAN puts the filled 5f levels of neptunium too high and the empty ones too low, so the real gap may be much wider than r²SCAN's.", "With spin–orbit coupling a gap in r²SCAN+rVV10 is usually too narrow, so it needn't be nearer the real one than the gap without.", "r²SCAN+rVV10 can choose the wrong magnetic order, or give one to a crystal that really has none."], "caution": "Some of these results are doubtful; see the notes after them.", "structure": {"cell": {"a": 4.056, "b": 13.873, "c": 10.331}, "sites": [["K", "4c", 0, 0.2606, 0.25], ["Au", "4c", 0, 0.5576, 0.25], ["Np", "4a", 0, 0, 0], ["S", "4c", 0, 0.9377, 0.25], ["S", "8f", 0, 0.3706, 0.5386]], "relaxed_in": "r²SCAN+rVV10", "starting_structure": "a calculated one from the Alexandria database"}, "values": {"sites": {"K": {"Vzz_1e21_V_per_m2": -0.69, "asymmetry": 0.54, "isotope": "39K", "quadrupole_coupling_size_MHz": 1.01, "highest_NQR_line_MHz": 0.53}, "Au": {"Vzz_1e21_V_per_m2": -20.0, "asymmetry": 0.26, "Vzz_axis": "along c", "isotope": "197Au", "quadrupole_coupling_size_MHz": 264, "highest_NQR_line_MHz": 134}, "Np": {"Vzz_1e21_V_per_m2": null}, "S1": {"Vzz_1e21_V_per_m2": -4.57, "asymmetry": 0.98, "isotope": "33S", "quadrupole_coupling_size_MHz": 7.67, "highest_NQR_line_MHz": 4.4}, "S2": {"Vzz_1e21_V_per_m2": 9.36, "asymmetry": 0.11, "isotope": "33S", "quadrupole_coupling_size_MHz": 15.7, "highest_NQR_line_MHz": 7.86}}}, "ground_state": {"method": "r²SCAN+rVV10", "program": "dft", "energy_above_hull_meV_per_atom": 0, "magnetic_order": "antiferromagnetic", "kind_of_order_is_decided_in_this_method": false}, "notes_on_the_results": {"notes": ["In 10²¹ V/m², Vzz comes out as +13.7 (asymmetry 0.65) at Np. That isn't given as a value, since the f shell may be partly filled, and this calculation can't be relied on for which of its orbitals are filled.", "The gradient at Au is less sure than the known error says. Those of linear gold(I) were 11 to 38% too small, and those of square-planar gold(III) up to 1.9 mm/s off, most of all where the measured one is near zero.", "Where the asymmetry is near 1, Vzz's sign and axis say little."]}, "run_times": {"this_property": ["r²SCAN+rVV10 single point with electric field gradients, 3 runs (24 atoms, 72 k-points, spin-polarised): 5.2 to 10 min each on 4 vCPUs (Intel Xeon), summing to 21 min.", "r²SCAN+rVV10 search for the lowest filling of the orbitals with electric field gradients (24 atoms, 72 k-points, spin-polarised): 89 min on 4 vCPUs (Intel Xeon).", "Together these used 7.3 vCPU-hours."]}}